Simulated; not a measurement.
{"series": "The antiphase boundary on (1 1 0), with a shift of 1/2[1 -1 1] in B2 IrAl, by normal strain", "what_changes": "the normal strain", "about": "These values are gathered from the members' own records, and the series may have further members that aren't given here. A pair of members is compared in the methods that have both. The methods disagree on it if two put it in opposite orders, each by more than any stated margin, and it's otherwise too close to tell if one is within that margin. Signs are counted likewise. A percentage is null where the mean size is within the margin. Agreement between methods doesn't show that they're right.", "quantities": [{"quantity": "the fault's energy, in mJ/m²", "methods_and_checks": [{"for": ["−3% of normal strain", "+3% of normal strain"], "about": "r²SCAN relaxed a member in the DFT code, with plane waves and PAW, and any other functional is a single point on that structure, scaled to its own volume but for HSE06 and TASK. The strain lies along the normal, with the plane's lattice held, and the crystal free to shear. Every functional's energy is at r²SCAN's constant normal stress, and counts the work done against that, which is most of the strain's effect, so their agreement on it says little. This method missed its check against measurements. On 15 faults in eight ordered metals the median error was 41% (57 mJ/m²), 13 were too high, seven of them twofold or more, and only 52 of 75 pairs were in the right order. The effect of strain or of carriers hasn't been checked against measurements."}, {"for": ["none"], "about": "r²SCAN relaxed a member in the DFT code, with plane waves and PAW, and any other functional is a single point on that structure, scaled to its own volume but for HSE06 and TASK. This method missed its check against measurements. On 15 faults in eight ordered metals the median error was 41% (57 mJ/m²), 13 were too high, seven of them twofold or more, and only 52 of 75 pairs were in the right order."}], "members": [{"member": "−3% of normal strain", "r2SCAN": 836.0, "PBEsol": 783.0, "RPBE": 705.0, "LDA": 778.0}, {"member": "none", "r2SCAN": 576.0, "PBEsol": 525.0, "RPBE": 437.0, "LDA": 518.0}, {"member": "+3% of normal strain", "r2SCAN": 345.0, "PBEsol": 304.0, "RPBE": 211.0, "LDA": 295.0}], "agreement": {"margin": 2.0, "all methods": {"on_each_member's_sign": {"agree": 3, "disagree": 0}, "on_each_pair's_order": {"agree": 3, "disagree": 0}}, "PBEsol against r2SCAN": {"on_each_member's_sign": {"agree": 3, "disagree": 0}, "on_each_pair's_order": {"agree": 3, "disagree": 0}, "mean_difference": -48.3, "mean_absolute_difference_as_percent_of_the_mean_size": 8.3, "mean_absolute_difference_in_changes_between_members_as_percent_of_their_mean_size": 2.4}, "RPBE against r2SCAN": {"on_each_member's_sign": {"agree": 3, "disagree": 0}, "on_each_pair's_order": {"agree": 3, "disagree": 0}, "mean_difference": -135.0, "mean_absolute_difference_as_percent_of_the_mean_size": 23.0, "mean_absolute_difference_in_changes_between_members_as_percent_of_their_mean_size": 1.6}, "LDA against r2SCAN": {"on_each_member's_sign": {"agree": 3, "disagree": 0}, "on_each_pair's_order": {"agree": 3, "disagree": 0}, "mean_difference": -55.3, "mean_absolute_difference_as_percent_of_the_mean_size": 9.4, "mean_absolute_difference_in_changes_between_members_as_percent_of_their_mean_size": 1.6}}}]}